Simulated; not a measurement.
{"formula": "WS2", "space_group": "P6_3/mmc", "property": "band gap", "method": {"name": "HSE06, without phonons or spin–orbit coupling, but for the values that name the coupling", "program": "dft", "known_error": "In our tests on 150 semiconductors to which it gave 1 to 4 eV, HSE06 missed the measured gap by 0.3 eV on average, and was up to about 1 eV too narrow in ionic ones."}, "notes": ["The change that spin–orbit coupling makes to the gap is from HSE06 made self-consistent with it.", "In our tests on 16 gaps under 4 eV, HSE06 with the coupling was 0.2 eV narrower than measured on average, and it can be 1 eV narrower in an ionic crystal.", "The remaining notes are on the crystal's structure and ground state.", "A crystal with this formula and space group has been made, but this one began from another, predicted structure, and needn't have the same arrangement of atoms."], "structure": {"cell": {"a": 3.173, "c": 12.623}, "sites": [["W", "2b", 0, 0, 0.25], ["S", "4f", "1/3", "2/3", 0.1263]], "relaxed_in": "r²SCAN+rVV10", "starting_structure": "a calculated one from the Open Quantum Materials Database"}, "values": {"band_gap_eV": 1.66, "gap_type": "indirect", "valence_top_at": "Γ", "conduction_bottom_at": "K", "least_direct_gap_eV": 2.3, "least_direct_gap_at": "H", "band_gap_with_spin_orbit_eV": 1.6, "least_direct_gap_with_spin_orbit_eV": 2.01}, "measured": ["Measured: band gap 1.35 eV (2H, bulk).", "Measured: band gap 1.4 eV (2H, bulk, indirect).", "Measured: band gap 1.35 eV (2H).", "Measured: smallest direct gap 1.97 eV (roughly, as the A exciton's energy, at an unstated temperature, by spectroscopic ellipsometry, on exfoliated multilayer flakes).", "Measured: smallest direct gap 2.0 eV (300 K, A exciton transition energy, exciton binding not added)."], "ground_state": {"method": "r²SCAN+rVV10", "program": "dft", "energy_above_hull_meV_per_atom": 6, "band_gap_eV": 1.22, "band_gap_with_spin_orbit_eV": 1.16, "magnetic_order": "none"}, "notes_on_the_results": {"notes": ["The remaining notes are on the crystal's structure and ground state.", "The crystal lies 6 meV per atom above another structure of this formula, a measured one (COD 9012191) in space group P6_3/mmc too but with its atoms arranged differently."]}, "run_times": {"this_property": ["HSE06 single point with band energies, 2 runs (6 atoms): 6 s (54 k-points, bands at 1 k-point) and 17 s (243 k-points, bands at 5 k-points) on 16 vCPUs (AMD EPYC).", "HSE06+SOC single point with band energies (6 atoms, 54 k-points, bands at 1 k-point): 25 s on 16 vCPUs (AMD EPYC).", "Together these used 13 vCPU-minutes."]}}